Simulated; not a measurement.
{"formula": "Sr2BiSnS5", "space_group": "Cmc2_1", "property": "orbital make-up of the electronic states", "method": {"name": "r²SCAN+rVV10, with Löwdin's projections of the states", "program": "our DFT code", "known_error": "In our tests on 61 crystals, our DFT code and VASP agreed within 0.05 eV on a centre and 1 point on a share nine times in ten, but another choice of orbitals often changes a share by 10 to 60% of itself, and typically moves a centre by 0.1 eV, or by 0.3 for an early metal's d and 0.7 for a metal's p."}, "notes": ["Our DFT code projects the states on free atoms' orbitals, made orthogonal by Löwdin's method, and our own script averages over energy, so counts and shares are approximate.", "A shell's centre is the mean energy of the middle 80% of its filled states, over all its element's atoms, and its marks are the means around their 10% and 90% points. Its count includes its share of the bonds, so a formally empty shell has one too.", "Energies are from the Fermi level, and states are counted down to −17 eV. A shell may have gaps between its marks, so its centre is a mean and needn't be a level. Weight in a distant band can pull a mark far out, and the centre too.", "Densities of states are of both spins, and are converged to about 5%, except beside narrow peaks and in dips. Those at the Fermi level are averaged over about 0.1 eV, so beside a steep edge they take in its tail.", "The rest of the states lies in shells that aren't named, such as most elements' outer s, or in no orbital, as between the atoms. Most metals' empty p shells aren't projected on, so their neighbours' counts and shares take in part of that weight.", "The empty d shell of Sr is projected on for the shares, and not for the counts.", "The d shell of Sr is wide enough to take in part of the neighbours' states, so its weight at the Fermi level can be too high.", "These states are calculated without spin–orbit coupling, which would split Bi 6p and Sn 5p."], "structure": {"cell": {"a": 4.372, "b": 17.597, "c": 11.935}, "sites": [["Sr", "4a", 0, 0.1117, 0], ["Sr", "4a", 0, 0.1264, 0.3738], ["Bi", "4a", 0, 0.2184, 0.6599], ["Sn", "4a", 0, 0.4476, 0.229], ["S", "4a", 0, 0.0429, 0.6338], ["S", "4a", 0, 0.2833, 0.0105], ["S", "4a", 0, 0.3159, 0.3205], ["S", "4a", 0, 0.3648, 0.6825], ["S", "4a", 0, 0.4955, 0.9146]], "relaxed_in": "r²SCAN+rVV10", "starting_structure": "a calculated one from the Alexandria database"}, "values": {"filled_shells": {"Bi 6s": {"electrons_per_atom": 2.0, "centre_eV": -11.63, "lower_mark_eV": -15.0, "upper_mark_eV": -4.7}, "Bi 6p": {"electrons_per_atom": 2.2, "centre_eV": null, "lower_mark_eV": null, "upper_mark_eV": -3.2}, "Sn 5s": {"electrons_per_atom": 1.4, "centre_eV": -8.17, "lower_mark_eV": -14.8, "upper_mark_eV": -0.9}, "Sn 5p": {"electrons_per_atom": 2.0, "centre_eV": null, "lower_mark_eV": null, "upper_mark_eV": -2.5}, "S 3p": {"electrons_per_atom": 4.9, "centre_eV": -3.88, "lower_mark_eV": -6.1, "upper_mark_eV": -2.6}}, "states_at_the_fermi_level_per_eV_per_atom": 0.16, "mean_states_per_eV_per_atom_in_ranges_from_the_fermi_level": {"−1.5 to 0 eV": 0.071, "−0.3 to 0 eV": 0.087, "0 to 0.3 eV": 0.19, "0 to 1.5 eV": 0.31}, "shares_at_the_fermi_level_percent": {"Bi 6p": 36, "S 3p": 28, "Sn 5s": 12, "Sr 4d": 6, "Sn 5p": 5, "the rest": 13}, "states_at_the_fermi_level_per_eV_per_atom_of_its_element": {"Sr 4d": 0.041, "Bi 6s": 0.002, "Bi 6p": 0.51, "Sn 5s": 0.17, "Sn 5p": 0.07, "S 3p": 0.081}}, "ground_state": {"method": "r²SCAN+rVV10", "program": "our DFT code", "energy_above_hull_meV_per_atom": 75, "magnetic_order": "none"}, "notes_on_the_results": {"notes": ["Part of Bi 6p lies far down, among the s bands, which pull its lower mark down to −13.0 eV, and can pull its centre too, which comes out at −5.78 eV, so neither is given as a value.", "Part of Sn 5p lies far down, among the s bands, which pull its lower mark down to −14.3 eV, and can pull its centre too, which comes out at −7.06 eV, so neither is given as a value.", "Within 1.5 eV of the Fermi level the density of states, per eV and atom and averaged over about 0.1 eV, is highest (0.82) at +1.35 eV. Within 1.5 eV of the Fermi level it is lowest (0.026) at the lower end of that range."]}, "run_times": {"this_property": ["Our DFT code, r²SCAN+rVV10 single point with density of states, 2 runs (18 atoms, 243 k-points, 1,536-point k-mesh for the density of states): 2.4 to 5.5 min each on 16 vCPUs.", "Of these, the runs added for the analysis of the shells (methods run: r²SCAN+rVV10) used 87 vCPU-minutes.", "Of these, the runs added for the analysis of the Fermi level (methods run: r²SCAN+rVV10) used 38 vCPU-minutes.", "A calculation may also rest on runs that weren't added for it."]}}